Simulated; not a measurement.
{"material": "amorphous Sc₀.₇Nb₀.₃O₁.₈ on Si", "family": "amorphous insulators on silicon, germanium and other cubic channels", "design": {"channel": "Si", "host": "Sc", "guest": "Nb", "share": 0.3, "nitrogen": 0}, "what": "one cell of amorphous Sc₀.₇Nb₀.₃O₁.₈", "formula": "Nb11Sc25O65", "method": "Quenched from the melt with the learned potential PET-MAD, which also gave the vibrations, and relaxed with its cell in r²SCAN (our DFT code). The gap with vibrations is from one snapshot, so its difference from the gap at rest is noisy. A gap is at Γ. It passes over one filled level for every 20 anions, and up to as many empty ones that are spread over fewer than ten atoms. Our DFT code is version 0.2.0, and VASP is version 6.6.1, in our patched build r10. PET-MAD gives forces in two ways, as the gradient of its energy and by a quicker direct prediction, which needn't agree with it. This cell was quenched with the gradient, and the glasses in the method's own check against measurements with the direct forces. The optical permittivity is from r²SCAN in VASP.", "check_against_measurements": {"summary": "This method failed its check, against internal photoemission from one group on 12 channels and photoemission from seven groups on silicon. Between channels, a change in the insulator's conduction edge over the channel's valence edge was 0.68 eV off (root mean square), where 0.5 was allowed and predicting no change gives 0.70. A change of insulator was 0.69 eV off for electrons, against 0.64, and 0.87 for holes, against 0.92. Without silica, both were about twice as far off as predicting no change. Against internal photoemission, the conduction edges of insulators other than silica lay 0.5 eV too low on silicon, on average, and 0.5 eV too high on germanium. Barriers for holes were 0.7 eV too high on average, and Al₂O₃'s and HfO₂'s on silicon 0.9 to 2.3 eV too high. Nine of the alloy channels weren't compared, SiGe among them. The channel's gap, which the barrier for electrons subtracts, is unchecked, as are the density, the permittivity and the bonds.", "properties": {}}, "caveats": ["By our own rule, a cell is partly crystallised if its cations' strongest Bragg peak is over half a perfect crystal's. Glassy ones have 0.15 to 0.4 of it, and some lie between.", "The hybrid's gaps of these glasses can miss those of real films by about 2 eV either way. Silica's is 9.9 eV against a measured 8.9 (Afanas'ev and Stesmans, 2000)."], "quench_ps": 13.8, "partly_crystallised": false, "density_g_cm3": 3.871, "optical_permittivity_zz": 4.194, "gap_ev": {"r2scan": 3.826, "hse06": 4.906, "dielectric_dependent_pbe0": 5.571, "dielectric_dependent_pbe0_with_vibrations": 5.288}, "cations": {"Nb": {"anions_around": 5.455, "median_bond_angstrom": 1.921}, "Sc": {"anions_around": 5.72, "median_bond_angstrom": 2.093}}, "largest_force_left_ev_angstrom": 0.045, "structure_from_learned_potential": {"lattice_angstrom": [[11.087, 0.0, 0.0], [0.0, 11.087, 0.0], [0.0, 0.0, 11.087]], "sites_fractional": [["O", 0.8881, 0.7633, 0.2896], ["O", 0.6135, 0.2809, 0.2573], ["O", 0.4647, 0.3407, 0.7976], ["O", 0.9496, 0.8877, 0.5984], ["Sc", 0.2279, 0.299, 0.1621], ["Sc", 0.3274, 0.0618, 0.5364], ["O", 0.6136, 0.4093, 0.6004], ["Sc", 0.5955, 0.0755, 0.5811], ["O", 0.1214, 0.7866, 0.2919], ["O", 0.7019, 0.1163, 0.7402], ["Nb", 0.9799, 0.0511, 0.0511], ["O", 0.1114, 0.4085, 0.0626], ["Sc", 0.9135, 0.6586, 0.8693], ["O", 0.9281, 0.9756, 0.3752], ["O", 0.3794, 0.1556, 0.1672], ["Nb", 0.2145, 0.5016, 0.9142], ["Nb", 0.6278, 0.7342, 0.8473], ["Sc", 0.7702, 0.2531, 0.1386], ["O", 0.2547, 0.6286, 0.0114], ["Sc", 0.4897, 0.5054, 0.6841], ["O", 0.5063, 0.5308, 0.1148], ["Sc", 0.0823, 0.2548, 0.6464], ["Sc", 0.9955, 0.3613, 0.4028], ["Nb", 0.5036, 0.4081, 0.9521], ["O", 0.1, 0.9214, 0.0633], ["O", 0.4699, 0.9456, 0.5185], ["O", 0.0954, 0.6821, 0.5499], ["O", 0.4013, 0.5881, 0.5512], ["O", 0.2171, 0.0038, 0.3864], ["O", 0.3548, 0.7942, 0.7058], ["Sc", 0.9699, 0.5604, 0.5875], ["O", 0.9142, 0.128, 0.1908], ["O", 0.7227, 0.1862, 0.4941], ["Nb", 0.9344, 0.4947, 0.1587], ["O", 0.3363, 0.3829, 0.9989], ["O", 0.9288, 0.975, 0.8753], ["O", 0.126, 0.2823, 0.3047], ["O", 0.4277, 0.0791, 0.6991], ["O", 0.0431, 0.7706, 0.8046], ["O", 0.6215, 0.3179, 0.0147], ["Sc", 0.776, 0.9151, 0.2519], ["Sc", 0.0624, 0.1128, 0.3171], ["Nb", 0.8382, 0.1308, 0.827], ["Nb", 0.4496, 0.5281, 0.2774], ["O", 0.35, 0.8972, 0.1858], ["O", 0.8722, 0.9087, 0.1022], ["O", 0.3051, 0.7822, 0.4761], ["Sc", 0.3781, 0.7451, 0.0753], ["O", 0.1945, 0.9683, 0.7128], ["Sc", 0.9917, 0.7977, 0.4376], ["Sc", 0.3235, 0.2226, 0.7827], ["O", 0.8756, 0.3001, 0.7867], ["O", 0.8521, 0.5602, 0.7276], ["O", 0.7231, 0.9545, 0.5571], ["O", 0.5971, 0.5129, 0.3588], ["O", 0.9633, 0.1016, 0.6913], ["O", 0.37, 0.6798, 0.2633], ["O", 0.0189, 0.1673, 0.9338], ["Sc", 0.8685, 0.0653, 0.525], ["Nb", 0.0345, 0.9245, 0.7414], ["O", 0.7812, 0.5532, 0.1992], ["O", 0.5581, 0.5463, 0.8639], ["O", 0.8416, 0.4301, 0.5136], ["Nb", 0.27, 0.8475, 0.3304], ["O", 0.8742, 0.3726, 0.0473], ["O", 0.8454, 0.3414, 0.2871], ["O", 0.6371, 0.7439, 0.4693], ["O", 0.6255, 0.0335, 0.2463], ["Nb", 0.5108, 0.1498, 0.2756], ["Sc", 0.274, 0.0203, 0.0634], ["O", 0.0712, 0.4138, 0.5665], ["O", 0.5896, 0.6846, 0.6866], ["O", 0.9712, 0.6327, 0.0592], ["O", 0.32, 0.0883, 0.9027], ["O", 0.8618, 0.6828, 0.5006], ["Sc", 0.7422, 0.6552, 0.358], ["O", 0.3265, 0.8697, 0.9519], ["O", 0.5431, 0.8915, 0.8198], ["Sc", 0.7536, 0.7867, 0.6046], ["O", 0.4606, 0.1577, 0.4368], ["Sc", 0.7704, 0.4079, 0.6779], ["O", 0.7752, 0.7958, 0.7877], ["O", 0.018, 0.5157, 0.2993], ["O", 0.0011, 0.1895, 0.4767], ["O", 0.3524, 0.3991, 0.2721], ["O", 0.1409, 0.1267, 0.1343], ["Sc", 0.4806, 0.7685, 0.5476], ["Sc", 0.0075, 0.3436, 0.9197], ["Sc", 0.0008, 0.7875, 0.1455], ["Sc", 0.7019, 0.3493, 0.4172], ["O", 0.6664, 0.7679, 0.2304], ["Nb", 0.379, 0.9348, 0.8021], ["O", 0.5397, 0.7483, 0.0021], ["O", 0.7494, 0.6541, 0.9542], ["O", 0.7969, 0.13, 0.9925], ["O", 0.165, 0.3195, 0.8138], ["O", 0.0536, 0.5248, 0.8612], ["Sc", 0.6564, 0.648, 0.1036], ["O", 0.3008, 0.5412, 0.7726], ["Sc", 0.2543, 0.6597, 0.6279], ["O", 0.2467, 0.2036, 0.615]]}, "structure_after_r2scan": {"lattice_angstrom": [[10.908, 0.084, -0.009], [0.084, 11.217, 0.017], [-0.009, 0.017, 11.17]], "sites_fractional": [["O", 0.8872, 0.7637, 0.2877], ["O", 0.6092, 0.2816, 0.2603], ["O", 0.4655, 0.3425, 0.7985], ["O", 0.9533, 0.8864, 0.5962], ["Sc", 0.2285, 0.2966, 0.1638], ["Sc", 0.3243, 0.0625, 0.5325], ["O", 0.6117, 0.4106, 0.599], ["Sc", 0.5934, 0.076, 0.5851], ["O", 0.1223, 0.7887, 0.2895], ["O", 0.6952, 0.1216, 0.7457], ["Nb", 0.9786, 0.0527, 0.0513], ["O", 0.1116, 0.4089, 0.0644], ["Sc", 0.9187, 0.6566, 0.8661], ["O", 0.9258, 0.9736, 0.3746], ["O", 0.3773, 0.1564, 0.1679], ["Nb", 0.216, 0.5019, 0.918], ["Nb", 0.6312, 0.7339, 0.8438], ["Sc", 0.7714, 0.2553, 0.1437], ["O", 0.2547, 0.629, 0.0119], ["Sc", 0.4882, 0.5065, 0.6862], ["O", 0.5094, 0.5308, 0.1101], ["Sc", 0.0767, 0.2515, 0.6489], ["Sc", 0.9942, 0.356, 0.4033], ["Nb", 0.5081, 0.4094, 0.9507], ["O", 0.1006, 0.9222, 0.062], ["O", 0.4686, 0.947, 0.52], ["O", 0.0959, 0.6785, 0.547], ["O", 0.3997, 0.5951, 0.5594], ["O", 0.2167, 0.0016, 0.3836], ["O", 0.3552, 0.8004, 0.706], ["Sc", 0.9704, 0.5569, 0.5815], ["O", 0.9124, 0.1269, 0.192], ["O", 0.7191, 0.1849, 0.4966], ["Nb", 0.9421, 0.4961, 0.1567], ["O", 0.3386, 0.3856, 0.9985], ["O", 0.9255, 0.9747, 0.8762], ["O", 0.1256, 0.276, 0.3038], ["O", 0.4271, 0.0786, 0.6988], ["O", 0.0489, 0.7675, 0.8], ["O", 0.6239, 0.3177, 0.017], ["Sc", 0.7728, 0.9134, 0.2516], ["Sc", 0.0607, 0.1091, 0.3171], ["Nb", 0.8355, 0.1324, 0.8287], ["Nb", 0.4485, 0.528, 0.2697], ["O", 0.3537, 0.8978, 0.1845], ["O", 0.8702, 0.9117, 0.1031], ["O", 0.3042, 0.7839, 0.4748], ["Sc", 0.3776, 0.7479, 0.0722], ["O", 0.1906, 0.9697, 0.7219], ["Sc", 0.9929, 0.7962, 0.4357], ["Sc", 0.325, 0.2218, 0.7828], ["O", 0.8754, 0.3005, 0.7871], ["O", 0.8559, 0.5605, 0.7237], ["O", 0.7231, 0.9556, 0.5649], ["O", 0.5943, 0.5157, 0.3569], ["O", 0.9575, 0.099, 0.6913], ["O", 0.3687, 0.6801, 0.2597], ["O", 0.0184, 0.1653, 0.9315], ["Sc", 0.8674, 0.0636, 0.5242], ["Nb", 0.0307, 0.9225, 0.7435], ["O", 0.7846, 0.5532, 0.1986], ["O", 0.5691, 0.5424, 0.8604], ["O", 0.8392, 0.4298, 0.5134], ["Nb", 0.2732, 0.846, 0.3276], ["O", 0.8767, 0.3726, 0.0527], ["O", 0.8417, 0.3368, 0.2931], ["O", 0.6379, 0.7501, 0.4665], ["O", 0.6239, 0.0349, 0.2504], ["Nb", 0.5085, 0.1514, 0.2784], ["Sc", 0.2756, 0.0211, 0.063], ["O", 0.0696, 0.4074, 0.5665], ["O", 0.5914, 0.6858, 0.6853], ["O", 0.9764, 0.6346, 0.0614], ["O", 0.3244, 0.0896, 0.9038], ["O", 0.8624, 0.6817, 0.4961], ["Sc", 0.7405, 0.6558, 0.3556], ["O", 0.3276, 0.8726, 0.9515], ["O", 0.5467, 0.8911, 0.8188], ["Sc", 0.7561, 0.7867, 0.6024], ["O", 0.4556, 0.1587, 0.4378], ["Sc", 0.7703, 0.4108, 0.6787], ["O", 0.781, 0.7934, 0.7846], ["O", 0.0202, 0.5102, 0.3003], ["O", 0.0007, 0.1858, 0.4768], ["O", 0.3507, 0.4005, 0.2687], ["O", 0.1385, 0.1254, 0.1325], ["Sc", 0.4799, 0.771, 0.5484], ["Sc", 0.0077, 0.3414, 0.9204], ["Sc", 0.0007, 0.79, 0.1444], ["Sc", 0.6978, 0.3486, 0.4212], ["O", 0.6627, 0.767, 0.2254], ["Nb", 0.38, 0.9383, 0.8025], ["O", 0.5394, 0.7434, 0.9954], ["O", 0.7557, 0.6564, 0.9522], ["O", 0.7969, 0.1332, 0.9938], ["O", 0.1652, 0.3185, 0.8159], ["O", 0.0514, 0.5205, 0.8655], ["Sc", 0.6607, 0.6479, 0.1], ["O", 0.3002, 0.5444, 0.7766], ["Sc", 0.2524, 0.6671, 0.6345], ["O", 0.2431, 0.1991, 0.6185]]}, "run_times": ["r²SCAN and HSE06 on the channel's crystal in our DFT code (8 atoms): 26 s on 16 vCPUs (Intel Xeon).", "melt and quench of the insulator on the channel with PET-MAD, 10 runs (216 atoms): 394 to 1,164 s each on 16 vCPUs (AMD EPYC, Intel Xeon).", "r²SCAN relaxation of the stack in our DFT code, 10 runs (216 atoms): 135 to 239 s each on 16 vCPUs (AMD EPYC, Intel Xeon).", "melt, quench and vibrations of the glass with PET-MAD, on its energy's gradient, 6 runs (101 atoms): 2,980 to 3,266 s each on 4 vCPUs (AMD EPYC).", "r²SCAN relaxation of the glass in our DFT code, 6 runs (101 atoms): 115 to 374 s each on 16 vCPUs (AMD EPYC, Intel Xeon).", "levels of the glass in our DFT code, once with HSE06 and twice with dielectric-dependent PBE0, 6 runs (101 atoms): 223 to 520 s each on 16 vCPUs (AMD EPYC, Intel Xeon)."]}